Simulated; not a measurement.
{"formula": "SrMnCl6", "space_group": "C2/c", "property": "magnetic ground state among collinear orders", "method": {"name": "r²SCAN+U+rVV10 (U = 1.7 eV on Mn)", "program": "dft", "known_error": "On oxides and halides with a U in our tests, it told rightly whether a magnet has a net moment or is an antiferromagnet in 158 of 184, missed measured ordered moments by 0.3 μB on average, and gave an order to 10 of 11 that really have none. Its competing phases and elements may have used any of our builds. Put on one zero, their energies agreed within 0.13 meV per atom in nine of ten, but about one magnetic run in fifty ended in another state."}, "notes": ["The moments are spins alone, and a site's is that within a sphere whose radius is about 0.4 of its atom's shortest bond.", "A label such as Cl1 counts that element's sites, in the structure's order.", "In our tests on five chlorides and bromides, the gap in r²SCAN with a U was up to 1.5 eV too narrow."], "caution": "Some of these results are doubtful; see the notes after them.", "values": {"magnetic_order": "ferromagnetic", "kind_of_order_is_decided_in_this_method": true, "net_moment_μB_per_formula_unit": 3.0, "magnetisation_T": 0.18, "site_moments_μB": {"Mn": 3.15, "Cl1": -0.05, "Cl2": -0.06, "Cl3": -0.06}, "list_of_orders": [{"order": "parallel spins", "energy_meV_per_magnetic_atom": 0}, {"order": "spins opposed in none of the Mn–Mn pairs at 6.24 Å, half at 6.52 Å and half at 6.73 Å", "energy_meV_per_magnetic_atom": 1.0}, {"order": "spins opposed in half of the Mn–Mn pairs at 6.24 Å, half at 6.52 Å and half at 6.73 Å", "energy_meV_per_magnetic_atom": 1.9}, {"order": "spins opposed in none of the Mn–Mn pairs at 6.24 Å, all at 6.52 Å and all at 6.73 Å", "energy_meV_per_magnetic_atom": 2.0}, {"order": "spins opposed in all of the Mn–Mn pairs at 6.24 Å, all at 6.52 Å and none at 6.73 Å", "energy_meV_per_magnetic_atom": 5.4}]}, "structure": {"cell": {"a": 9.319, "b": 8.302, "c": 10.053, "beta": 92.13}, "sites": [["Sr", "4e", 0, 0.5297, 0.25], ["Mn", "4c", 0.25, 0.25, 0], ["Cl", "8f", 0.0238, 0.1839, 0.9272], ["Cl", "8f", 0.1874, 0.2224, 0.2176], ["Cl", "8f", 0.1872, 0.4829, 0.5015]], "relaxed_in": "r²SCAN+U+rVV10 (U = 1.7 eV on Mn)", "starting_structure": "a guess, made by putting other elements into another crystal's structure, and relaxing or resizing it with learned potentials"}, "ground_state": {"method": "r²SCAN+U+rVV10", "program": "dft", "energy_above_hull_meV_per_atom": 11}, "notes_on_the_results": {"notes": ["By their coarse meshes of k-points, the list's energies can be several meV off.", "This is the lowest state found from nine collinear starts. The list's distances and energies, per Mn, are from rougher runs with fewer k-points, on the structure relaxed from parallel spins. With the full k-points, and relaxed only where that promised a gain, the best other state of short period (spins opposed in none of the pairs at 6.24 Å, all at 6.52 Å and all at 6.73 Å) lies 2.0 meV per Mn higher. An order that turns over less often, as with two layers up and two down, or unevenly, as with one spin in four, lies closer to parallel spins, at +1.0 meV per Mn with the full k-points, but isn't counted as the best other state. The list leaves out further states, from +3.6 up."]}}